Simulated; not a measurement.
{"formula": "C10H16B2N2O2", "space_group": "C2/c", "property": "spin–orbit splittings at the band edges", "method": {"name": "r²SCAN with spin–orbit coupling", "program": "dft", "known_error": "In our tests on 11 semiconductors with no atom heavier than tellurium, r²SCAN's split-off energies were typically 5% under the measured ones (in Carrier and Wei, arXiv:cond-mat/0403409), while its gaps are usually too narrow, and its spin splittings have had only one test against measurement (Sakano et al., arXiv:1205.3005)."}, "notes": ["The bands, and so the gap, were made self-consistent with spin–orbit coupling, with no atom moved.", "The crystal has an inversion, which with time reversal keeps every level twofold, so no band's spins are split.", "Coordinates of k are in the reciprocal axes of the conventional cell.", "The remaining notes are on the crystal's structure and ground state.", "In a crystal of molecules, the gap in r²SCAN+rVV10 was typically 35 to 45% narrower than by G₀W₀ in our tests."], "values": {"r²SCAN_gap_without_the_coupling_eV": 3.66, "r²SCAN_gap_with_the_coupling_eV": 3.66, "valence_top_at": "Γ", "conduction_bottom_at": "zone-boundary point k = (0.5, 0.5, 0)", "valence_spin_splitting_meV": 0, "valence_spin_splitting_coefficient_α_eV_Å": 0, "conduction_spin_splitting_meV": 0, "conduction_spin_splitting_coefficient_α_eV_Å": 0}, "structure": {"cell": {"a": 11.562, "b": 11.056, "c": 8.661, "beta": 91.4}, "sites": [["C", "8f", 0.0346, 0.0467, 0.1856], ["C", "8f", 0.0361, 0.2657, 0.1856], ["C", "8f", 0.0695, 0.1557, 0.1221], ["C", "8f", 0.1349, 0.3064, 0.7163], ["C", "8f", 0.215, 0.4371, 0.5236], ["H", "8f", 0.0618, 0.0376, 0.6341], ["H", "8f", 0.0845, 0.3062, 0.8206], ["H", "8f", 0.1026, 0.2357, 0.6374], ["H", "8f", 0.1249, 0.158, 0.0228], ["H", "8f", 0.1996, 0.3685, 0.4339], ["H", "8f", 0.2088, 0.4739, 0.9706], ["H", "8f", 0.1971, 0.0762, 0.429], ["H", "8f", 0.2246, 0.2842, 0.7486], ["B", "8f", 0.0555, 0.483, 0.1876], ["O", "8f", 0.0785, 0.3685, 0.1229], ["N", "8f", 0.1307, 0.4244, 0.6439]], "relaxed_in": "r²SCAN+rVV10", "starting_structure": "a measured one from the Crystallography Open Database"}, "ground_state": {"method": "r²SCAN+rVV10", "program": "dft", "energy_above_hull_meV_per_atom": 231, "magnetic_order": "none"}, "notes_on_the_results": {"notes": ["Without the coupling, neither edge is a threefold level that lies clear of the other bands, so no split-off energy is given.", "The remaining notes are on the crystal's structure and ground state.", "Its volume ends 6% smaller than in the measured structure from which it began. The calculation leaves out thermal and zero-point expansion."]}, "run_times": {"this_property": ["r²SCAN single point, 2 runs (64 atoms): 8 s (16 k-points) and 26 s (100 k-points) on 16 vCPUs (Intel Xeon).", "r²SCAN single point with band energies, 3 runs (64 atoms, 16 k-points): from 10 s (bands at 10 k-points) to 21 s (bands at 48 k-points) on 16 vCPUs (Intel Xeon), summing to 47 s.", "r²SCAN+SOC single point with band energies (64 atoms, 16 k-points, with a search for the band edges over many further k-points): 30 s on 16 vCPUs (Intel Xeon).", "Together these used 30 vCPU-minutes."]}}